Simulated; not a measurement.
{"film": "amorphous Ga–Zn oxide (Ga:Zn = 5:1)", "defect": "an oxygen vacancy", "method": "Plane-wave PAW DFT in VASP 6.6.1, with the potentials In_d, Ga_d_GW, Zn, O and H, at 450 eV, in a periodic amorphous cell of about 72 metal atoms, made self-consistent at the one k-point (¼, ¼, ¼). Each run begins with a rough one in PBEsol, which in a charged cell gives a BRMIX warning, as it starts from neutral atoms. Every run is a single point at a structure that r²SCAN relaxed in our DFT code, in a cell that a learned potential had quenched. A defect's structure is a minimum from a search about one site. It needn't be the lowest there, nor its charge the stable one. The cell has one defect for about 100 O, and a uniform background cancels any charge. Its O are matched to the perfect film's by the least movement, which also names any vacant site, and a distance from the defect is from the nearest of that site and its H. The O K edge is the absorption of X-rays by one O's 1s electron, in the dipole approximation, as the mean of three polarisations. The cell is made self-consistent, without spin, with a whole 1s electron or half of one taken from that O and from the cell, in the meta-GGA r²SCAN or LAK. With that density held, the empty levels are found at four special k-points. A line's energy is its level, plus the cost in total energy of the whole hole in the same functional, plus one constant for each method, which puts crystalline ZnO's highest peak at 537.6 eV, the median of seven published spectra, which span 1.1 eV. Lines are Gaussians, 1 eV wide at half height, and there are no vibrations or excitations of a second electron. Everything is for 528 to 548 eV. The edge is where the cross-section first reaches 0.25 Mb, the mean energy is weighted by it, and a peak is a maximum that stands out by 3% of the highest. An initial-state shift is the depth of r²SCAN's 1s level with no hole, less the mean in the perfect cell. For that, the levels of the half of the atoms that lie furthest from the defect are aligned with the perfect cell's. The O is the hydroxyl's, or at a vacancy the one within 4 Å whose level the vacancy changes most, up or down. It's compared with the O at the same site of the perfect film. A film's spectrum would be the mean over all its O. In, Ga and Zn count as bonded to O within 2.65, 2.35 and 2.5 Å, and to H within 2.45, 2.2 and 2.25, and H to O within 1.3.", "film's_making": "The film is modelled by 8 cubic, periodic and stoichiometric cells of 174 atoms, with no surface and no hydrogen of their own. A learned potential cooled each from a melt, at 10 K/ps from 1,900 to 700 K, at no pressure. r²SCAN relaxed the cells to zero pressure, though a cube keeps a shear stress of about 1 GPa, and aged them: it put a vacancy (neutral, and +2) or a proton at each O, or a hydride beside each metal atom, relaxed, undid that and relaxed again, and kept any form that was over 0.04 eV lower with no O–O or metal–metal bond. A wider search can still find lower ones. A sputtered or ALD film isn't made so, and its structure may differ.", "known_errors": "At three sites in r²SCAN with a whole hole, a 3×3×3 mesh in place of the four k-points changed the cross-section by 1% on average, and moved the edge and peaks by at most 0.1 eV, though a faint peak can come or go. No larger cell was tried, and no second code has repeated a spectrum.", "lab_check": "Six measured peaks of crystalline β-Ga₂O₃, In₂O₃ and Mg(OH)₂ were compared with our nearest ones. On the scale that we had fixed beforehand, from the highest peaks of ZnO and MgO, r²SCAN's with a whole hole were 1.0 eV off on average, or 30% of the peaks' spacing, which misses our bar of 15%. That matched different peaks of MgO, so after seeing the spectra we set the scale here on ZnO alone. On it the miss is 0.5 eV (15%) with a whole hole in either functional, which is no fresh test. Half a hole does as well on the oxides, but gives no separate first peak in the hydroxide. The heights weren't checked, and we found no measured spectrum of a film like these or of a defect.", "series": "O K edges: oxygen vacancies in amorphous Ga–Zn oxide (Ga:Zn = 5:1)", "cell": {"name": "cell 5, site 72", "atoms_with_no_defect": "Ga60 Zn12 O102", "side_Å": 12.83, "film's_density_g/cm³": 5.2}, "charge": "0", "metals_about_the_vacant_site_in_the_perfect_film": "Ga3", "atoms_within_4_Å_of_the_defect_or_described_below,_by_their_numbers_in_this_cell,_xyz_in_Å": "the vacant site: 0.00 0.00 0.00; Ga 39: 1.52 -0.25 0.30; Ga 25: -0.11 -0.30 -1.60; O 76: 0.10 -2.12 -1.38; O 130: -0.76 1.92 -1.76; O 152: 2.18 1.57 0.64; Ga 53: -1.92 2.08 -0.35; O 158: -2.89 0.62 -0.08; O 135: 2.37 -1.00 1.81; O 149: 2.93 -0.81 -0.86; O 116: -0.94 2.91 1.00; O 109: 1.20 0.28 -2.97; O 165: -1.65 -0.29 -2.77; O 142: -2.07 -1.46 2.59; Zn 64: -3.26 -0.22 1.64; Ga 30: 2.90 0.23 -2.34; Ga 32: 1.75 2.57 2.08; O 75: 0.50 1.97 3.22; Ga 48: 1.42 -1.68 3.20; O 143: -2.37 1.11 2.94", "O": "atom 149", "is": "the most changed O within 4 Å", "neighbours_(and_how_many_O_each_metal_has)": "Ga at 1.81 Å (4 O), Ga at 1.91 Å (3 O), Zn at 1.94 Å (4 O)", "from_the_defect_Å": 3.16, "in_the_perfect_film": "Ga at 1.82 Å (4 O), Ga at 1.84 Å (4 O), Zn at 1.99 Å (4 O)", "moved_from_there_Å": 0.14, "initial-state_shift_in_r²SCAN_eV": -0.62, "of_which_the_change_from_the_perfect_film_eV": -0.56, "absorption_in_the_perfect_film": {"cross-section_in_Mb_at_every_0.5_eV_from_528_eV": {"r²SCAN, whole hole": "0.00 0.00 0.00 0.00 0.00 0.00 0.00 0.01 0.05 0.13 0.28 0.55 0.85 0.94 0.96 1.03 1.06 1.13 1.20 1.09 0.95 0.91 0.86 0.68 0.48 0.37 0.36 0.42 0.42 0.39 0.36 0.32 0.32 0.37 0.41 0.38 0.31 0.29 0.34 0.37 0.35", "r²SCAN, half a hole": "0.00 0.00 0.00 0.00 0.00 0.00 0.00 0.02 0.06 0.13 0.24 0.42 0.59 0.69 0.74 0.81 0.92 1.17 1.35 1.28 1.25 1.34 1.32 1.03 0.70 0.53 0.54 0.59 0.55 0.50 0.44 0.41 0.45 0.49 0.47 0.41 0.36 0.38 0.42 0.41 0.37", "LAK, whole hole": "0.00 0.00 0.00 0.00 0.00 0.00 0.00 0.01 0.05 0.14 0.29 0.56 0.82 0.89 0.95 1.03 1.08 1.17 1.16 0.97 0.86 0.88 0.83 0.66 0.46 0.36 0.37 0.43 0.42 0.38 0.35 0.31 0.30 0.36 0.40 0.35 0.29 0.29 0.33 0.36 0.33"}, "peaks_in_eV_(and_Mb)": {"r²SCAN, whole hole": "536.9 (1.20), 541.7 (0.43), 545.0 (0.42)", "r²SCAN, half a hole": "537.0 (1.35), 538.7 (1.36), 541.5 (0.59), 544.6 (0.49), 547.1 (0.42)", "LAK, whole hole": "536.7 (1.19), 541.7 (0.44), 545.0 (0.40)"}, "edge_eV": {"r²SCAN, whole hole": 532.93, "r²SCAN, half a hole": 533.02, "LAK, whole hole": 532.89}, "mean_energy_eV": {"r²SCAN, whole hole": 538.78, "r²SCAN, half a hole": 539.32, "LAK, whole hole": 538.74}}, "absorption_with_the_defect": {"cross-section_in_Mb_at_every_0.5_eV_from_528_eV": {"r²SCAN, whole hole": "0.00 0.00 0.00 0.00 0.00 0.00 0.02 0.06 0.17 0.32 0.45 0.58 0.82 0.96 0.91 0.90 0.85 0.78 0.76 0.86 1.01 1.08 0.98 0.72 0.53 0.50 0.50 0.45 0.38 0.33 0.32 0.34 0.36 0.36 0.35 0.33 0.32 0.35 0.38 0.38 0.37", "r²SCAN, half a hole": "0.00 0.00 0.00 0.00 0.00 0.01 0.04 0.09 0.16 0.26 0.37 0.53 0.75 0.83 0.84 0.87 0.83 0.78 0.81 0.92 1.16 1.39 1.31 0.98 0.77 0.74 0.71 0.61 0.49 0.43 0.44 0.45 0.44 0.41 0.39 0.36 0.39 0.42 0.42 0.41 0.43", "LAK, whole hole": "0.00 0.00 0.00 0.00 0.00 0.00 0.02 0.08 0.19 0.32 0.44 0.60 0.86 0.91 0.85 0.85 0.81 0.74 0.73 0.85 0.99 1.03 0.92 0.68 0.53 0.50 0.50 0.44 0.37 0.32 0.31 0.32 0.34 0.35 0.33 0.31 0.31 0.36 0.37 0.36 0.36"}, "peaks_in_eV_(and_Mb)": {"r²SCAN, whole hole": "534.5 (0.96), 538.5 (1.08), 544.3 (0.36)", "r²SCAN, half a hole": "535.5 (0.87), 538.6 (1.41)", "LAK, whole hole": "534.3 (0.92), 538.4 (1.04), 544.3 (0.35)"}, "edge_eV": {"r²SCAN, whole hole": 532.29, "r²SCAN, half a hole": 532.44, "LAK, whole hole": 532.23}, "mean_energy_eV": {"r²SCAN, whole hole": 538.78, "r²SCAN, half a hole": 539.18, "LAK, whole hole": 538.74}}, "change_from_the_perfect_film_eV": {"edge": {"r²SCAN, whole hole": -0.64, "r²SCAN, half a hole": -0.58, "LAK, whole hole": -0.66}, "mean energy": {"r²SCAN, whole hole": 0.0, "r²SCAN, half a hole": -0.14, "LAK, whole hole": 0.0}}, "run_times": ["r²SCAN ground state, with core levels and field gradients, in VASP, 2 runs (173 to 174 atoms): 496 to 500 s each on 16 vCPUs (Intel Xeon).", "r²SCAN single point with a core hole, and its absorption at that density, in VASP, 2 runs (173 to 174 atoms): 2,127 to 2,381 s each on 16 vCPUs (AMD EPYC).", "r²SCAN single point with half a core hole, and its absorption at that density, in VASP, 2 runs (173 to 174 atoms): 2,768 to 3,797 s each on 16 vCPUs (AMD EPYC).", "LAK single point with a core hole, and its absorption at that density, in VASP, 2 runs (173 to 174 atoms): 1,344 to 1,852 s each on 16 vCPUs (AMD EPYC, Intel Xeon).", "LAK ground state, with core levels and field gradients, in VASP, 2 runs (173 to 174 atoms): 514 to 611 s each on 16 vCPUs (AMD EPYC, Intel Xeon)."]}